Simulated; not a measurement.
{"formula": "PdSe2O5", "space_group": "C2/c", "property": "surface energy and band edges", "of": {"face": "(1 1 0)", "termination": "SeO, with 2 O at 0.96 Å beneath it as cut"}, "method": {"name": "r²SCAN+rVV10 on a slab, with HSE06 for the band edges that are marked so", "program": "dft", "known_error": "In our tests on ten faces, ionisation energies were on average 0.4 eV off in HSE06 and 0.8 in r²SCAN, and up to 1.1 and 1.7 too low (MgO), and seven faces' affinities 0.3 and 0.4 eV off on average, and up to 0.9 and 1.2; the surface energy is untested."}, "notes": ["Layers, chains or molecules can stay where the learned potential left them, with forces under the limit, so the outer atoms' moves are unsure.", "The cut isn't flat, but goes round some atoms.", "The cut breaks no bond between nearest neighbours.", "The slab is bare and stoichiometric. A learned potential (PET-OMat) chose its cut and starting positions, from which r²SCAN+rVV10 relaxed it, with its middle held. A reconstruction may have been missed.", "The remaining notes are on the crystal's structure and ground state.", "In our tests on compounds of Rh, Ir, Pd, Pt or Au with oxygen or a halogen, the gap in r²SCAN+rVV10 was typically 30 to 50% narrower than HSE06's, which may itself be too wide."], "structure": {"cell": {"a": 12.172, "b": 5.598, "c": 7.065, "beta": 107.59}, "sites": [["Pd", "4a", 0, 0, 0], ["Se", "8f", 0.1397, 0.4115, 0.3208], ["O", "4e", 0, 0.5509, 0.25], ["O", "8f", 0.1296, 0.2299, 0.1266], ["O", "8f", 0.1292, 0.2314, 0.5076]], "relaxed_in": "r²SCAN+rVV10", "starting_structure": "a measured one from the Crystallography Open Database", "slab": {"atoms": 64, "thickness_A": 20.2, "surface_cell": {"a": 6.7, "b": 7.07, "gamma": 105.9}}}, "values": {"surface_energy_J_per_m2": 0.3, "ionisation_energy_eV": 5.23, "electron_affinity_eV": 4.0, "ionisation_energy_hse06_eV": 6.2, "electron_affinity_hse06_eV": 3.35, "gap_at_face_eV": 1.24, "tensile_surface_stress_averaged_over_directions_N_per_m": 0.3, "outer_atoms_move_out_from_slab_middle_A": {"Se": -0.04, "O": 0.07}}, "ground_state": {"method": "r²SCAN+rVV10", "program": "dft", "energy_above_hull_meV_per_atom": 0, "magnetic_order": "none"}, "run_times": {"this_property": ["The learned potential PET-OMat, first guess at the structure, which DFT may not use (16 atoms): 14 s on 4 vCPUs (AMD EPYC).", "The learned potential PET-OMat, screening and relaxations of candidate slabs, 3 runs (at most 128 atoms): from 2.1 min (1 face) to 9.0 min (13 faces) on 16 vCPUs (AMD EPYC), summing to 14 min.", "r²SCAN+rVV10 relaxation in a fixed cell (32 atoms, 9 k-points, cell with vacuum, 5 steps): 10 s on 16 vCPUs (AMD EPYC).", "r²SCAN+rVV10 single point, 5 runs: from 7 s (16 atoms, 45 k-points) to 78 s (32 atoms, 12 k-points, cell with vacuum) on 4 vCPUs, summing to 2.0 min.", "r²SCAN+rVV10 single point, 7 runs (cell with vacuum): from 15 s (48 atoms, 4 k-points) to 49 s (64 atoms, 6 k-points) on 16 vCPUs (Intel Xeon), summing to 3.5 min.", "r²SCAN+rVV10 relaxation in a fixed cell, 5 runs (cell with vacuum): from 9 s (48 atoms, 9 k-points, 2 steps) to 1.7 min (64 atoms, 6 k-points, 7 steps) on 16 vCPUs, summing to 4.4 min.", "r²SCAN+rVV10 single point with band energies, 3 runs (cell with vacuum): from 45 s (48 atoms, 12 k-points, bands at 22 k-points) to 2.3 min (96 atoms, 6 k-points, bands at 17 k-points) on 16 vCPUs (Intel Xeon), summing to 4.2 min.", "r²SCAN+rVV10 single point with band energies, 2 runs (16 atoms, bands at 1 k-point): 6 s (36 k-points) and 13 s (75 k-points) on 4 vCPUs.", "HSE06 single point with band energies (16 atoms, 75 k-points, bands at 2 k-points): 30 s on 16 vCPUs (Intel Xeon).", "HSE06 single point, 3 runs (cell with vacuum): from 30 s (48 atoms, 4 k-points) to 3.9 min (64 atoms, 4 k-points) on 16 vCPUs, summing to 5.0 min.", "Together these used 8.6 vCPU-hours.", "These runs were for 3 cuts of its faces together."]}}